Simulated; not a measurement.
{"formula": "YBiSe3", "space_group": "P2_1/m", "property": "point defect", "of": {"defect": "Zr on Y's site"}, "method": {"name": "HSE06 supercell at one k-point, with the atoms held where r²SCAN+rVV10 left them after a search in PBEsol, and corrected for its size", "program": "VASP 6.6.1, with our DFT code for the band gap and the permittivities, and pydefect 0.10.1 for the correction"}, "notes": ["Charges from +1 to −1 were calculated, in a supercell of 50 atoms whose images lie 10.9 Å apart. There, at one mean-value k-point, away from Γ, VASP relaxed ten defect structures with PBEsol, and then, with r²SCAN+rVV10, the best at each charge that the defect held. A relaxation stops, often at its first step in the second functional, once it is predicted to gain under 4 meV more in the first or 8 meV in the second, and that gain is counted. One that runs out of steps may have up to 50 meV left. The size correction (after Kumagai and Oba) uses a static permittivity of 12 to 38 by axis.", "Only the nearest neighbours are listed, so longer bonds may be left out.", "The remaining notes are on the crystal's structure and ground state.", "Without spin–orbit coupling, the gap in r²SCAN+rVV10 of a compound of Pb, Bi or Po can be far wider than the real one, as it is in PbTe and Bi₂Te₃.", "With spin–orbit coupling a gap in r²SCAN+rVV10 is usually too narrow, so it needn't be nearer the real one than the gap without."], "caution": "Some of these results are doubtful; see the notes after them.", "structure": {"cell": {"a": 7.117, "b": 4.118, "c": 10.389, "beta": 100.81}, "sites": [["Y", "2e", 0.235, 0.25, 0.4784], ["Bi", "2e", 0.3505, 0.25, 0.8555], ["Se", "2e", 0.5559, 0.25, 0.3531], ["Se", "2e", 0.748, 0.25, -0.0154], ["Se", "2e", 0.9761, 0.25, 0.6638]], "relaxed_in": "r²SCAN+rVV10", "starting_structure": "a calculated one from the Alexandria database"}, "values": {"host_band_gap_eV": 1.92, "stable_charges": [1, 0], "transition_levels": [{"charges": "+1/0", "above_valence_band_eV": 1.78, "below_conduction_band_eV": 0.14}]}, "ground_state": {"method": "r²SCAN+rVV10", "program": "our DFT code", "energy_above_hull_meV_per_atom": 36, "magnetic_order": "none"}, "notes_on_the_results": {"notes": ["VASP then ran HSE06 on three of the defect's structures and on the perfect cell, with the atoms held. Those are the states that were stable in r²SCAN or might become so, with any other spin that lay lowest in PBEsol but that neither of the two could hold, and the hybrid hasn't tested any other charge. The valence-band top is the perfect cell's highest level, moved by r²SCAN's step from its k-point to the true top, and the gap of 1.9 eV is HSE06's by our DFT code. These values leave out spin–orbit coupling, which narrows the ground state's gap by 0.78 eV.", "As the Fermi level rises through the gap, the defect's charge goes from +1 to 0. (+1/0) lies 1.78 eV above the valence-band top and 0.14 eV below the conduction-band bottom. No negative state was found to be stable in the gap (though the crossing (0/−1) lies only 0.11 eV inside the conduction band).", "Counting from the valence-band top, the study from r²SCAN+rVV10's energies, in the same gap, has (+1/0) at 1.76 eV.", "At a charge of +1, it has 6 Se at 2.65 to 2.81 Å, where Y had 6 Se at 2.80 to 2.92 Å. At a charge of 0, with one unpaired electron and 56% of the atoms' spin on one Zr, it has 6 Se at 2.67 to 2.87 Å, where Y had 6 Se at 2.80 to 2.92 Å.", "Where Zr has a partly filled d or f shell, its levels are less sure, since its structures and spins come from semilocal functionals, and a hybrid too can misplace such a shell. At a charge of −1 the extra electrons spread widely from each of the search's usual starting structures that settled in PBEsol, whose conduction band lies too low. So four distorted starting structures were relaxed again at a k-point where that band lies 0.23 eV higher. The lowest structure that kept those electrons localised gave no such state back at the usual k-point, with its atoms held. A DX centre isn't ruled out."], "on_the_method": {"known_error": "Twenty donors' levels were 0.13 eV from measured ones on average, but the eight deeper than 0.1 eV were 0.3 off and the worst 1.2."}}, "run_times": {"this_property": ["Our DFT code, r²SCAN single point, 2 runs (10 atoms): 10 s (36 k-points) and 18 s (144 k-points) on 4 vCPUs (AMD EPYC).", "Our DFT code, r²SCAN single point with band energies (10 atoms, 36 k-points, bands at 89 k-points): 8 s on 16 vCPUs (AMD EPYC).", "Our DFT code, r²SCAN single point with band energies, 2 runs (10 atoms, 36 k-points): 14 s (bands at 19 k-points) and 16 s (bands at 41 k-points) on 4 vCPUs (AMD EPYC).", "Our DFT code, HSE06 single point with band energies (10 atoms, 36 k-points, bands at 5 k-points): 2.4 min on 16 vCPUs (AMD EPYC).", "Our DFT code, r²SCAN single point with band energies (10 atoms, 72 k-points, bands at 4 k-points): 16 s on 4 vCPUs (AMD EPYC).", "Our DFT code, r²SCAN DFPT Γ-point phonons, permittivity and Born charges with their ground state (10 atoms, 48 k-points, further k-points of its own for the field's response): 1.7 min on 16 vCPUs (AMD EPYC).", "pydefect, finite-size charge corrections, 14 runs: 2 to 4 s each on 4 vCPUs (AMD EPYC), summing to 40 s.", "Its runs, timed or not, include those on the perfect crystal, and the semilocal search for the defect's structures."]}}